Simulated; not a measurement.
{"formula": "MnPt3Zn4", "space_group": "I4/mmm", "property": "magnetic ground state among collinear orders", "method": {"name": "r²SCAN", "program": "dft", "known_error": "On metals of V to Ni other than oxides and halides in our tests, it told rightly whether a magnet has a net moment or is an antiferromagnet in 82 of 96, made strong magnets' net moments 14% too large on average, and gave moments to 13 of 22 that have no magnetic order. Its competing phases and elements may have used any of our builds. Put on one zero, their energies agreed within 0.13 meV per atom in nine of ten, but about one magnetic run in fifty ended in another state."}, "notes": ["The moments are spins alone, and a site's is that within a sphere whose radius is about 0.4 of its atom's shortest bond.", "The values with spin–orbit coupling rest on a further run, with no atom moved and the spins started along c. All the others leave it out.", "Moments that are too large can reverse the polarisation's sign, as they do in iron.", "In our tests r²SCAN made most magnetic metals' net moments too large, a few by over half. A weak moment can be several times too large, and even a large one may not be real."], "caution": "Some of these results are doubtful; see the notes after them.", "structure": {"cell": {"a": 4.449, "c": 11.482}, "sites": [["Mn", "2a", 0, 0, 0], ["Pt", "2b", 0, 0, 0.5], ["Pt", "4e", 0, 0, 0.2424], ["Zn", "8g", 0, 0.5, 0.1266]], "relaxed_in": "r²SCAN", "starting_structure": "a calculated one from the Alexandria database"}, "values": {"magnetic_order": "ferromagnetic", "kind_of_order_is_decided_in_this_method": false, "net_moment_μB_per_formula_unit": 3.77, "magnetisation_T": 0.39, "site_moments_μB": {"Mn": 3.89}, "spin_polarisation_at_fermi_level_percent": -18, "with_spin_orbit": {"sizes_of_spin_moments_μB": {"Mn": 3.88}, "net_spin_moment_μB_per_formula_unit": 3.72}, "without_it_on_the_same_k_points": {"sizes_of_spin_moments_μB": {"Mn": 3.89}, "net_spin_moment_μB_per_formula_unit": 3.7}, "list_of_orders": [{"order": "parallel spins", "energy_meV_per_magnetic_atom": 0}, {"order": "spins opposed in none of the Mn–Mn pairs at 4.45 Å and half at 6.55 Å", "energy_meV_per_magnetic_atom": 2.2}, {"order": "spins opposed in none of the Mn–Mn pairs at 4.45 Å and all at 6.55 Å", "energy_meV_per_magnetic_atom": 36}, {"order": "spins opposed in half of the Mn–Mn pairs at 4.45 Å and half at 6.55 Å", "energy_meV_per_magnetic_atom": 53}, {"order": "spins opposed in all of the Mn–Mn pairs at 4.45 Å and half at 6.55 Å", "energy_meV_per_magnetic_atom": 126}]}, "ground_state": {"method": "r²SCAN", "program": "dft", "energy_above_hull_meV_per_atom": 72}, "notes_on_the_results": {"notes": ["By their coarse meshes of k-points, the list's energies can be several meV off.", "The polarisation is averaged over about 0.1 eV, and is negative since it favours the minority spin.", "The magnetic order is undecided, since the lowest states are too close to rank with confidence. One of them has opposed spins and no net moment, and the values are for another.", "This is the lowest state found from five collinear starts. The list's distances and energies, per Mn, are from rougher runs with fewer k-points, on the structure relaxed from parallel spins. With the full k-points, and relaxed only where that promised a gain, the best other state lies 0.8 meV per Mn higher. The best other state turns over less often than the simplest orders do, as with two layers up and two down, or unevenly, as with one spin in four. Against parallel spins, the lowest of the simplest lies at +29 meV per Mn with the full k-points."]}}